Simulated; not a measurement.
{"fragment": "PF3", "formula": "PF3", "face": "RuAl(110)", "about": "Part of a network of reactions for the thermal atomic layer deposition of RuAl on itself. The slab was cut from the crystal at rev-vdW-DF2's lattice (a = 2.993 Å), and is 6.3 Å thick, with its lowest 50% of atoms held and Al and Ru outermost. In rev-vdW-DF2 its surface energy is 42% above that of the lowest face that was tried, (100), at chemical potentials midway between those of the film's equilibria with its two neighbouring solids. In rev-vdW-DF2's tests of this slab with Cl, CO and an adatom, a finer k-mesh than the energies' moved an energy of adsorption by up to 0.007 eV (0.4%), a wider cell (where the site was the same) by 0.01 eV (0.6%), and more held layers by 0.05 eV (2.7%), where the percentages are of those energies' mean size. The clean slab has no moment in rev-vdW-DF2, but r²SCAN+rVV10 has a magnetic state that is 1 meV an atom lower, which isn't used.", "method": "Plane-wave PAW DFT. rev-vdW-DF2 made the structures and vibrations, from starts that learned potentials proposed, and r²SCAN+rVV10, optB88-vdW and RPBE are single points on those structures. optB88-vdW is close kin to rev-vdW-DF2, so their agreement shows little, and RPBE has no dispersion, so it binds large fragments too weakly. A star marks what is adsorbed. Each fragment is alone in its cell on a clean face, where a film that grows is crowded and rough. Energies are electronic, with no zero-point energy unless they say so. The slab is Al32Ru32, with its lowest 32 atoms held, in a cell of 1.01 nm² by 22.5 Å, with a dipole correction. Its k-mesh is 2×2 shifted for structures and 3×3 for energies, which are extrapolated from a Gaussian smearing of 0.2 eV. Each energy had a search for lower electronic states. rev-vdW-DF2's also tested for a magnet, and the other methods have spin only where it found one. Free molecules and solids were relaxed in rev-vdW-DF2 too, in cells and meshes of their own, and each method has one cutoff for them and the slab. Atoms count as bonded within 1.22 times the sum of their covalent radii plus 0.1 Å, and hollows of different stacking aren't told apart. Wavenumbers are with the slab held still, so by the reduced mass the stretch of a bond to one of its atoms is too low, by up to about half where that atom is much the lighter.", "search": "The learned potential PET-MAD relaxed 112 starts, which were made by docking it at random sites. It then tried 64 changes to the lowest. Another learned potential relaxed 144 more starts. DFT relaxed 5 of the proposed structures.", "known_errors": ["Against 9 binding energies of H, O and small molecules on Ru, Rh and Ir, derived from measurements, the mean absolute error was 0.33 eV (29% of the mean size) in rev-vdW-DF2, 0.49 (43%) in r²SCAN+rVV10, 0.33 (29%) in optB88-vdW and 0.29 (25%) in RPBE. In rev-vdW-DF2, all of them were too strong. RPBE's error is mostly that of NH₃ and two alkanes, which it binds too weakly or not at all. In rev-vdW-DF2, 7 differences between them of over 0.2 eV (0.61 on average) were 25% off, and 100% had the right sign. So rev-vdW-DF2 missed our pass mark (0.2 eV and 25%, with differences under 50% off and 85% right in sign). Trends between faces are barely tested. No measured case had a halogen, a precursor or a large ligand, or was on Mo or a compound.", "A random 75 early fragments were searched again, about three times as hard and from another seed. In rev-vdW-DF2 that found a state over 0.1 eV lower (3% of a mean formation energy) in 6 of them, by at most 0.8 eV. The larger ones among them had had about 50 to 65 starts on PET-MAD, where later ones have 112."], "first_starts_that_became_something_else_on_PET-MAD": {"PF* + 2 F*": 17, "PF2* + F*": 10, "3 F* + P*": 1}, "adsorption_energy_eV": {"reaction": "PF3(g) → PF3*", "rev-vdW-DF2": -2.05, "r²SCAN+rVV10": -2.42, "optB88-vdW": -2.02, "RPBE": -1.5, "range": "0.92 eV, 46% of their mean size (0.40 eV without RPBE)", "signs": "agree"}, "formation_energy_eV": {"reaction": "3 HF(g) + PH3(g) → PF3* + 3 H2(g)", "rev-vdW-DF2": -3.45, "r²SCAN+rVV10": -3.82, "optB88-vdW": -3.56, "RPBE": -2.52, "range": "1.30 eV, 39% of their mean size (0.37 eV without RPBE)", "signs": "agree"}, "desorption": {"about": "Whole, by detailed balance with an ideal gas, assuming that every collision sticks with no barrier, on 15 sites a nm². It may react sooner. The adsorbate's atoms vibrate harmonically on a rigid slab, with imaginary modes and those under 50 cm⁻¹ raised to that, which understates the entropy of what is loosely bound.", "°C": [200, 300, 400], "rev-vdW-DF2_zero_point_change_on_adsorbing_eV": 0.05, "free_energy_of_adsorption_at_10_Pa_eV": {"rev-vdW-DF2": [-0.78, -0.53, -0.28], "r²SCAN+rVV10": [-1.15, -0.9, -0.65], "optB88-vdW": [-0.75, -0.5, -0.26], "RPBE": [-0.23, 0.02, 0.26]}, "log10_rate_constant_per_s": {"rev-vdW-DF2": [-4.4, -0.8, 1.7], "r²SCAN+rVV10": [-8.3, -4.0, -1.0], "optB88-vdW": [-4.1, -0.5, 1.9], "RPBE": [1.5, 4.1, 5.8], "range": [9.8, 8.1, 6.8], "range_without_RPBE": [4.2, 3.5, 2.9]}}, "in_rev-vdW-DF2": {"bonded": "P to 1 Ru", "bonds_to_the_slab_Å": {"P2–Ru(s)": [2.19]}, "own_bonds_Å": {"F1–P2": 1.59, "P2–F3": 1.59, "P2–F4": 1.59}, "bader_charge_e": -0.14, "bader_charges_e": {"F1": -0.81, "P2": 2.28, "F3": -0.81, "F4": -0.81}, "work_function_eV": {"clean": 4.91, "with_it": 5.29}, "d_band_centre_of_the_bonded_atoms_when_clean_eV": -0.83, "largest_move_of_a_slab_atom_Å": 0.15, "wavenumbers_cm-1": "17 35 35 189 197 205 347 350 490 783 784 792", "structure_Å": "F1 0.00 0.00 3.14; P2 -0.54 1.25 2.30; F3 0.30 2.35 3.09; F4 -1.88 1.44 3.13; Ru(s) -0.55 1.21 0.12"}, "run_times": ["a search for a fragment's poses with the learned potential PET-MAD (68 atoms): 540 s on 16 vCPUs (Intel Xeon).", "relaxations with a learned potential, and not DFT (68 atoms): 23 s on one shared H100.", "rev-vdW-DF2 relaxation of a slab, 6 runs (64 to 68 atoms): 22 to 145 s each on 16 vCPUs (AMD EPYC, Intel Xeon).", "rev-vdW-DF2 single point on a slab, with a search for lower electronic states, 3 runs (64 to 68 atoms): 40 to 566 s each on 16 vCPUs (Intel Xeon).", "r²SCAN+rVV10 single point on a slab, with a search for lower electronic states, 2 runs (64 to 68 atoms): 60 to 118 s each on 16 vCPUs (AMD EPYC).", "optB88-vdW single point on a slab, with a search for lower electronic states, 2 runs (64 to 68 atoms): 29 to 61 s each on 16 vCPUs (AMD EPYC, Intel Xeon).", "RPBE single point on a slab, with a search for lower electronic states, 2 runs (64 to 68 atoms): 22 to 38 s each on 16 vCPUs (AMD EPYC, Intel Xeon).", "rev-vdW-DF2 force constants of an adsorbate by finite differences in the DFT code (68 atoms): 181 s on 16 vCPUs (AMD EPYC)."]}